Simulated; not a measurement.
{"formula": "In4Te3Se", "space_group": "P2/c", "property": "a calculation that gave no result", "of": {"calculation": "HSE06 with spin–orbit coupling"}, "method": {"name": "HSE06 with spin–orbit coupling, for the crystal as relaxed in r²SCAN+rVV10", "program": "dft"}, "structure": {"cell": {"a": 7.467, "b": 8.645, "c": 7.48, "beta": 109.75}, "sites": [["In", "4g", 0.2539, 0.1325, 0.0078], ["In", "4g", 0.2627, 0.3811, 0.497], ["Te", "2e", 0, 0.1256, 0.25], ["Te", "2e", 0, 0.6235, 0.25], ["Te", "2f", 0.5, 0.8735, 0.25], ["Se", "2f", 0.5, 0.3775, 0.25]], "relaxed_in": "r²SCAN+rVV10", "starting_structure": "a calculated one from the Alexandria database"}, "ground_state": {"method": "r²SCAN+rVV10", "program": "dft", "energy_above_hull_meV_per_atom": 68, "magnetic_order": "none"}, "notes_on_the_results": {"notes": ["The run with spin–orbit coupling didn't finish."]}, "run_times": {"this_calculation": ["r²SCAN+SOC single point with band energies (16 atoms, 60 k-points, with a search for the band edges over many further k-points): 2.5 min on 16 vCPUs (AMD EPYC).", "HSE06+SOC single point with band energies, unfinished (16 atoms, 40 k-points, bands at 5 k-points): 10 h on 32 vCPUs (AMD EPYC).", "Together these used 321 vCPU-hours."]}}